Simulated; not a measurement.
{"formula": "MgZr2Ni9", "space_group": "P4/mmm", "property": "magnetocrystalline anisotropy and orbital moments", "method": {"name": "r²SCAN with spin–orbit coupling, in the projected form, by second variation, summed by tetrahedra, without the spins' canting", "program": "dft", "known_error": "On 20 ferromagnetic metals in our tests, given their measured structures and orders, it had the measured easy direction for 16 and the anisotropy constant within a factor of two for 10, but another order can reverse its sign. r²SCAN has no unique form for spins that can tilt. On 60 random magnets with small cells, in the DFT code but with smearing, older PAW data and coarser k-meshes, the spin–orbit part in its multicollinear form, which we trust less, differed from the projected form's by a median of 21%, and had the other sign for 6."}, "notes": ["These values belong to the calculated collinear order, which may well not be the real one, and another order would have others.", "The anisotropy is for 0 K, and includes the dipolar energy. We haven't tested the orbital moments against measurements.", "An element's sites are numbered as they come in the structure.", "The remaining notes are on the crystal's structure and ground state.", "r²SCAN can give a metal moments that are too large, or that the real one lacks, and can choose the wrong order."], "caution": "The crystal's structure or ground state is in some doubt; see the notes after the results.", "structure": {"cell": {"a": 3.693, "c": 10.951}, "sites": [["Mg", "1a", 0, 0, 0], ["Zr", "2g", 0, 0, 0.3273], ["Ni", "1c", 0.5, 0.5, 0], ["Ni", "2e", 0, 0.5, 0.5], ["Ni", "2h", 0.5, 0.5, 0.3314], ["Ni", "4i", 0, 0.5, 0.1598]], "relaxed_in": "r²SCAN", "starting_structure": "a calculated one from the Alexandria database"}, "values": {"anisotropy_constant_MJ_per_m3": 0.14, "anisotropy_energy_meV_per_magnetic_atom": 0.13, "easy_axis": "c", "direction_is_clear_of_the_k_point_error": true, "spin_magnetisation_T": 0.09, "orbital_moments_μB": {"spins along c": {"Ni1": 0.032, "Ni4": 0.019}, "spins along a": {"Ni1": 0.05, "Ni4": 0.014}}}, "ground_state": {"method": "r²SCAN", "program": "dft", "energy_above_hull_meV_per_atom": 50, "magnetic_order": "ferromagnetic", "kind_of_order_is_decided_in_this_method": false}, "notes_on_the_results": {"notes": ["Spin–orbit coupling is added to the collinear state by second variation. In r²SCAN the spin moments within atomic spheres are Zr −0.04, Ni1 0.56, Ni4 0.25 μB.", "The easy axis is c. Spins at right angles to it, along a, cost 0.126 meV per magnetic atom more, so K = 0.135 MJ/m³, to within about 0.017 from the k-points and how they are summed.", "In meV per magnetic atom, the energy along a less that along c is made of +0.097 from spin–orbit coupling in second variation with smearing, +0.032 from removing the smearing and −0.003 from the dipolar fields between the atoms (without a sample's shape). Half the change in each element's spin–orbit energy is Mg +0.000, Zr +0.029, Ni +0.068. That splits what two elements cause together equally between them, and would add up to the first part if second order were exact.", "Orbital moments are means over a site's atoms, projected on orthogonalised (Löwdin) atomic orbitals, in second variation, and positive where parallel to the atom's spin.", "The anisotropy field 2|K|/M would be 3.74 T and the hardness 4.53, but no field, magnetic hardness or energy product is given as a value where μ₀M is under 0.2 T.", "The dipolar part is summed over the spin density of the run without spin–orbit coupling. It leaves out each atom's field on itself, taking an atom to be all the points that lie nearest to it.", "In its projected form, r²SCAN sees the spin density only along the direction that is being tested, so a tilt of the spins away from that direction has no exchange field. Symmetry lets the spins cant when they lie along some of these directions. The projected form leaves out the energy of that canting, which can exceed the whole anisotropy, and reverse its sign.", "The finest k-mesh has 2,304 points. The directions' energies are summed on it by tetrahedra, which have no smearing but converge more slowly with the k-mesh. The density, the spin and orbital moments and the elements' shares have a Gaussian smearing of 0.1 eV. The PAW data and the cutoff, of 528 eV, are the defaults of the DFT code.", "The remaining notes are on the crystal's structure and ground state.", "The magnetic order is undecided, since the lowest states are too close to rank with confidence."]}, "run_times": {"this_property": ["r²SCAN single point (12 atoms, 288 k-points, spin-polarised): 36 s on 4 vCPUs (Intel Xeon).", "NumPy and SciPy, dipolar sum over the spin density: 6 s on 4 vCPUs (Intel Xeon).", "r²SCAN single point with force-theorem magnetic anisotropy, continued from the converged state (12 atoms, 288 k-points, 2,304-point k-mesh for the non-self-consistent bands, spin-polarised): 5.2 min on 4 vCPUs (Intel Xeon).", "Together these used 24 vCPU-minutes."]}}